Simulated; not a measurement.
{"formula": "AgSnTeSe4", "space_group": "Imma", "property": "Bader charges", "method": {"name": "r²SCAN+rVV10, with Bader's analysis of the density", "program": "our DFT code", "known_error": "In our tests on over 100 crystals, our DFT code's and VASP's mean charges of an element differed by 0.01 e in the median, and by about 0.3 e at most, in perchlorates, where our DFT code's match a calculation with all the electrons."}, "notes": ["Sites are numbered by element in the order of the structure's list, and are given only where an element's atoms differ by 0.05 e or more.", "A Bader charge is not an oxidation state: in a salt it's usually smaller, and in an alloy it also counts how the atoms share the space.", "Our own script averages the atoms' charges, and gives any maximum of the density on a bond between two like atoms of a non-metal or metalloid to those atoms.", "Electrons between the atoms, as in an electride, count as an atom's unless the density has a maximum there.", "The values leave out spin–orbit coupling."], "values": {"mean_charges_e": {"Ag": 0.37, "Sn": 1.19, "Te": 0.84, "Se": -0.6}, "charges_of_unlike_sites_e": {"Se1": -0.63, "Se2": -0.56}, "mean_basin_volumes_Å3": {"Ag": 23.2, "Sn": 19.0, "Te": 23.7, "Se": 30.5}}, "structure": {"cell": {"a": 8.097, "b": 8.717, "c": 10.645}, "sites": [["Ag", "4e", 0, 0.25, 0.6463], ["Sn", "4c", 0.25, 0.25, 0.25], ["Te", "4a", 0, 0, 0], ["Se", "8h", 0, 0.0286, 0.2622], ["Se", "8i", 0.2279, 0.25, -0.0119]], "relaxed_in": "r²SCAN+rVV10", "starting_structure": "a calculated one from the Alexandria database"}, "ground_state": {"method": "r²SCAN+rVV10", "program": "our DFT code", "energy_above_hull_meV_per_atom": 89, "magnetic_order": "none"}, "run_times": {"this_property": ["Our DFT code, r²SCAN+rVV10 single point with Bader charges (14 atoms, 288 k-points): 36 s on 16 vCPUs (AMD EPYC)."]}}